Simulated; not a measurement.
{"formula": "CoNiZnAl", "space_group": "P4mm", "property": "optical response and colour of a metal", "method": {"name": "r²SCAN", "program": "dft", "known_error": "In our tests on 21 metals, its reflectance near 633 nm missed the measured one by 4 percentage points in the median, but by 19 to 28 in copper, TiN and AuAl₂, and in an earlier test by 38 in VN."}, "notes": ["The spectrum is that of independent particles, without local fields or spin–orbit coupling. The free electrons' damping isn't calculated, but taken as 0.1 eV. The transitions between bands are smeared by 0.1 eV, and their lifetimes, which would smooth peaks and dips, are left out.", "A reflectance is a flat surface's at normal incidence, and the colour is that of its mirror reflection in daylight. They and ε are means over polarisations. The film is free-standing and has that mean ε, and the sunlight is AM1.5G. The sphere is far smaller than the wavelength, and a value for a range is a mean over photon energy.", "These are the figures of the magnetic order that is given, and can change much with that order. The plasma energy and colour can be far off if the moments are false.", "The lowest plasmon is taken as the first energy at which ε₁ rises through zero with an ε₂ under 2, or under 5 if that zero is sharp. The strongest peak of energy loss can lie far higher. Over 8 eV ε₁ often grazes zero, so the plasmon can be many eV wide, and another zero could have counted. Its energy hasn't been tested against measurement.", "The remaining notes are on the crystal's structure and ground state.", "r²SCAN puts the magnetic metals Cr, Fe and Co too low in energy beside many of their compounds, so one that has been made can seem unstable, most of all where that element is among its competing phases.", "r²SCAN can give a metal moments that are too large, or that the real one lacks, and can choose the wrong order."], "structure": {"cell": {"a": 2.846, "c": 5.735}, "sites": [["Co", "1a", 0, 0, 0], ["Ni", "1a", 0, 0, 0.4915], ["Zn", "1b", 0.5, 0.5, 0.7471], ["Al", "1b", 0.5, 0.5, 0.2422]], "relaxed_in": "r²SCAN", "starting_structure": "a calculated one from the Alexandria database"}, "values": {"unscreened_plasma_energy_of_free_electrons_eV": 4.41, "least_unscreened_plasma_energy_over_polarisations_eV": 3.56, "polarisation_of_plasmon_and_onset": "across c", "lowest_plasmon_eV": 16.89, "interband_onset_eV": null, "reflectance_percent": {"450 nm": 47, "550 nm": 53, "633 nm": 59, "650 nm": 60}, "permittivity_at_633_nm": {"ε1": -6.1, "ε2": 17}, "interband_ε2": {"0.5 eV": 44, "0.75 eV": 29, "1 eV": 34, "1.25 eV": 30, "1.5 eV": 26, "2 eV": 16, "3 eV": 8.8, "5 eV": 12}, "plasmonic_quality_−ε1/ε2_at_633_nm": 0.36, "colour_CIELAB": {"L*": 78, "a*": 2, "b*": 7, "C*": 7}, "sunlight_absorbed_by_an_opaque_piece_percent": 42, "daylight_through_a_10_nm_film_percent": 31, "width_of_hyperbolic_range_eV": 0.0, "absorption_of_a_small_sphere_in_water_um2_per_um3": {"400 to 700 nm": 22, "700 to 1350 nm": 5.2}, "mean_interband_ε2_from_800_to_2500_nm": 31}, "ground_state": {"method": "r²SCAN", "program": "dft", "energy_above_hull_meV_per_atom": 35, "magnetic_order": "antiferromagnetic"}, "notes_on_the_results": {"notes": ["The free electrons' plasma energy is 4.41 eV (4.8 across c and 3.6 along c). The plasmon is given for light polarised across c, where the crystal conducts best. That polarisation's ε₁ first rises through zero at 3.25 eV, but with an ε₂ of 7.4 that is too damped to count as a plasmon. The lowest zero that is sharp, or has little loss, is the plasmon at 16.89 eV.", "Up to 8 eV, the mean ε₂ of the transitions between bands has a local peak of 13 at 4.9 eV. For light polarised across c, the ε₂ of the transitions between bands is already over 1 at 0.3 eV, the lowest energy that is looked at, so no onset is given. A clear window, in which it stays under 1 just above the plasmon, is looked for only where the plasmon lies under 5 eV.", "At 633 nm, depending on the polarisation, it reflects 58% across c and 61% along c, a contrast of 3 points.", "Between 0.5 and 5 eV, a small sphere of it in water absorbs with its most prominent peak at 3.25 eV, where its cross-section for each volume is 41 μm² per μm³ and ε is −0.83 + 6.3i for the polarisation that absorbs most. The sphere's plasmon needs ε₁ near −3.5 and a small ε₂.", "From 0.86 eV to 1.31 eV, ε₁ is negative for one polarisation and positive for another, and that is the widest of several such stretches. But to count as hyperbolic it has to be larger in size than ε₂ in both, and no such range is 0.05 eV wide. Within that stretch it comes nearest at 1.16 eV, where ε is −7.8 + 30i across c and 5.1 + 35i along c."]}, "run_times": {"this_property": ["r²SCAN single point with independent-particle optics (8 atoms, 864 k-points, 103 bands, k·p interpolation between the k-points, spin-polarised): 2.8 min on 4 vCPUs (AMD EPYC)."]}}